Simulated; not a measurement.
{"formula": "ZrPt6Cu5", "space_group": "Cmmm", "property": "plasma frequency and Fermi velocity", "method": {"name": "r²SCAN", "program": "The DFT code and BoltzTraP2 26.3.1", "known_error": "In our tests on 28 metals, its plasma frequencies missed the measured ones by 13% in the median and were mostly too high, most of all in the magnets Fe and FeSn, at 1.7 and 2.6 times the measured."}, "notes": ["BoltzTraP2 interpolated the bands from 551 irreducible k-points. The sums over the Fermi surface are at 300 K, without spin–orbit coupling. The plasma frequency is Drude's, unscreened. All electrons are taken to have one mean free path λ, which isn't calculated. Correlations that make electrons heavier are left out."], "structure": {"cell": {"a": 3.939, "b": 11.786, "c": 7.348}, "sites": [["Zr", "2a", 0, 0, 0], ["Pt", "4l", 0, 0.5, 0.255], ["Pt", "8n", 0, 0.1689, 0.2583], ["Cu", "2d", 0, 0, 0.5], ["Cu", "4i", 0, 0.325, 0], ["Cu", "4j", 0, 0.3378, 0.5]], "relaxed_in": "r²SCAN", "starting_structure": "a calculated one from the Alexandria database"}, "values": {"plasma_frequency_eV": 5.21, "rms_fermi_velocity_1e5_m_per_s": 6.44, "resistivity_times_mean_free_path_1e-16_ohm_m2": 12.1, "lowest_plasma_frequency_eV": 4.63, "highest_plasma_frequency_eV": 5.62, "resistivity_times_mean_free_path_along_best_axis_1e-16_ohm_m2": 10.4, "resistivity_times_mean_free_path_along_worst_axis_1e-16_ohm_m2": 15.3}, "ground_state": {"method": "r²SCAN", "program": "dft", "energy_above_hull_meV_per_atom": 37, "magnetic_order": "none"}, "notes_on_the_results": {"notes": ["The plasma frequency is 5.62 eV along a, 5.31 along b and 4.63 along c, with a root mean square of 5.21. On their own k-mesh, these sums have 0.36 states per eV and atom at the Fermi level.", "The resistivity times λ is 10.4 × 10⁻¹⁶ Ω m² along a, 11.6 along b and 15.3 along c, with a harmonic mean of 12.1."]}, "run_times": {"this_property": ["r²SCAN single point with band energies, 5 runs (12 atoms, 300 k-points): from 7 s (bands at 88 k-points) to 43 s (bands at 551 k-points) on 16 vCPUs, summing to 2.0 min.", "BoltzTraP2, band interpolation and Boltzmann transport, 3 runs (12 atoms, 8 bands): from 7 s (88 irreducible k-points) to 11 s (551 irreducible k-points) on 4 vCPUs (AMD EPYC), summing to 27 s.", "Together these used 35 vCPU-minutes."]}}